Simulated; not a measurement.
{"formula": "BaFe2Se3", "space_group": "Pmc2_1", "property": "relaxed structure and formation energy", "method": {"name": "r²SCAN+rVV10", "program": "dft", "known_error": "On compounds with a large volume per atom in our tests, it missed measured formation enthalpies by 0.06 eV per atom and volumes by 1.7% on average. Its competing phases and elements may have used any of our builds. Put on one zero, their energies agreed within 0.13 meV per atom in nine of ten, but about one magnetic run in fifty ended in another state."}, "notes": ["A learned potential took the relaxation's first steps, and DFT finished it. No distortion of lower symmetry was looked for, except any that an order of spins or orbitals brings, so the crystal may be unstable against one.", "The hull is built from a list of measured and predicted phases of these elements, in the same method. Most of those were relaxed by a learned potential and then loosely by DFT, which in a few left the potential's cell as it was.", "In our tests the cohesive energies of 22 transition metals missed by 0.4 eV per atom on average, and a compound carries its elements' errors in proportion.", "A label such as Ba1 counts that element's sites, in the structure's order.", "The formation energy is relative to bcc Ba, ferromagnetic bcc Fe and trigonal Se.", "Its gap is called direct or indirect in the zone of the magnetic cell, which is twice as large as the crystal's primitive cell and folds its bands.", "Without a U, the gap in r²SCAN+rVV10 of a compound with moments on an open d shell can be several times too narrow.", "r²SCAN+rVV10 can choose the wrong magnetic order, or give one to a crystal that really has none."], "values": {"formation_energy_eV_per_atom": -1.089, "energy_above_hull_meV_per_atom": 0, "cohesive_energy_eV_per_atom": 4.45, "band_gap_eV": 1.03, "gap_is_direct": false, "least_direct_gap_eV": 1.04, "density_g_per_cm3": 5.44, "volume_Å3_per_atom": 24.74, "magnetic_order": "antiferromagnetic", "kind_of_order_is_decided_in_this_method": true, "net_moment_μB_per_formula_unit": 0.0, "dimensions_of_bonding": 3, "is_polar": true, "nearest_neighbours_Å": {"Fe–Se": 2.39, "Ba–Se": 3.32}, "neighbours": {"Ba1": "9 Se at 3.35 to 3.74 Å", "Ba2": "9 Se at 3.32 to 3.89 Å and 2 Fe at 3.89 Å [2 more Se at 4.50 to 4.62 Å]", "Fe1 and Fe2": "4 Se at 2.39 to 2.49 Å and 3 Fe at 2.53 to 2.84 Å [FeSe₄ tetrahedron, angles 98 to 117°]", "Se1 and Se6": "2 Fe at 2.41 to 2.43 Å (63 to 72° apart) and 4 Ba at 3.44 to 3.89 Å", "Se2": "4 Fe (2 at 2.43 and 2 at 2.44 Å) and 2 Ba at 3.59 Å", "Se3 and Se4": "2 Fe at 2.39 to 2.41 Å (64 to 72° apart) and 3 Ba at 3.32 to 3.38 Å", "Se5": "4 Fe (2 at 2.48 and 2 at 2.49 Å) and 2 Ba at 3.41 Å"}, "lowest_mixture_of_other_formulas": [{"formula": "Ba3Fe3Se7", "space_group": "P6_3mc", "share_of_atoms": 0.722, "formation_energy_eV_per_atom": -1.348, "structure_is_from": "the Materials Project"}, {"formula": "FeSe", "space_group": "P4/nmm", "share_of_atoms": 0.222, "formation_energy_eV_per_atom": -0.382, "structure_is_from": "the Materials Project"}, {"formula": "Fe", "share_of_atoms": 0.056}], "energy_above_that_mixture_meV_per_atom": -30}, "measured": ["Measured at 300 K, in space group Pnma: a = 12.000 Å, b = 5.471 Å and c = 9.216 Å (Caron et al., Physical Review B, 2011; COD 1504313). The relaxed volume is 1.9% smaller. The relaxed crystal is less symmetric than the measured one: its cell's shape differs by strains of up to 1.3%, and its atoms are displaced by up to 0.16 Å.", "The measured magnetic order is antiferromagnetic, with ferromagnetic blocks of four Fe atoms, at 5 K, by neutron diffraction, on a powder (Nambu et al., arXiv:1202.5371, 2012).", "The measured ordered moment of its Fe atoms is 2.75 μB, at 5 K, by neutron diffraction, on a powder (Nambu et al., arXiv:1202.5371, 2012).", "The measured Néel temperature is about 254.6 K, by neutron diffraction, on a powder (Nambu et al., arXiv:1202.5371, 2012).", "The measured top of the magnon band is 198 meV, the centre of the highest band, at 5 K, by inelastic neutron scattering, on a powder (Mourigal et al., arXiv:1411.3337, 2014).", "The measured bulk modulus is 33 ± 2 GPa, by x-ray diffraction under pressure, on a powder (Svitlyk et al., arXiv:1808.03952, 2018).", "The measured Debye temperature is 205 K, from the low-temperature heat capacity, on a single crystal (Lei et al., arXiv:1110.3039, 2011).", "Another published value of the Debye temperature is 183 K, from the heat capacity, on a polycrystal (Nambu et al., arXiv:1202.5371, 2012).", "The measured isomer shift of its Fe atoms is 0.504 mm/s, against α-iron, at room temperature, by Mössbauer spectroscopy, on a powder (Komędera et al., arXiv:1412.4024, 2014).", "The measured quadrupole splitting of its Fe atoms is 0.958 mm/s, at room temperature, by Mössbauer spectroscopy, on a powder (Komędera et al., arXiv:1412.4024, 2014).", "A real order can be non-collinear, or repeat over a longer distance than any of the few arrangements that are calculated.", "An ordered moment that is measured by neutrons includes the orbital part, and in an antiferromagnet is lowered by zero-point fluctuations of the spins, while a calculated one is the spin within a sphere.", "Measured on BaFe2Se3 (Pnma): band gap 0.25 eV (single crystal, 300 K, optical conductivity onset from reflectivity).", "Measured on BaFe2Se3 (Pnma): volume 24.50 Å³/atom (5 K, diffraction)."], "structure": {"cell": {"a": 5.374, "b": 9.146, "c": 12.08}, "sites": [["Ba", "2a", 0, 0.2239, 0], ["Ba", "2b", 0.5, 0.2711, 0.3681], ["Fe", "4c", 0.2638, 0.1114, 0.6797], ["Fe", "4c", 0.2647, 0.3971, 0.6956], ["Se", "2a", 0, 0.0608, 0.2775], ["Se", "2a", 0, 0.2676, 0.5656], ["Se", "2a", 0, 0.4838, 0.3292], ["Se", "2b", 0.5, 0.0115, 0.0403], ["Se", "2b", 0.5, 0.2396, 0.8267], ["Se", "2b", 0.5, 0.4248, 0.093]], "relaxed_in": "r²SCAN+rVV10", "before_relaxation": {"source": "a measured one from the Crystallography Open Database", "space_group": "Pnma", "cell": {"a": 12, "b": 5.471, "c": 9.216}, "sites": [["Ba", "4c", 0.1841, 0.25, 0.0106], ["Fe", "8d", 0.0053, 0.0007, 0.3546], ["Se", "4c", 0.1273, 0.25, 0.5071], ["Se", "4c", 0.3569, 0.25, 0.7305], ["Se", "4c", 0.3981, 0.25, 0.3174]]}}, "notes_on_the_results": {"notes": ["The crystal's relaxation began in space group Pnma with 24 atoms in the primitive cell, and didn't keep that symmetry.", "Through its 9 Se, each Ba shares faces with 2 Ba, edges with 6 Ba and 6 Fe, and corners with 2 Ba and 10 Fe. Through its 4 Se, each Fe shares edges with 3 Ba and 3 Fe, and corners with 5 Ba and 2 Fe (Fe–Se–Fe 94 to 105°).", "Another structure of this formula, one from the Materials Project in space group Amm2, lies 3 meV per atom above the crystal, which counts as a tie, and has nearly the same volume."]}, "run_times": {"relaxation_and_ground_state": ["r²SCAN+rVV10 single point, 44 runs: from 18 s (24 atoms, 90 k-points, light settings) to 4.2 min (24 atoms, 90 k-points, spin-polarised, light settings) on 16 vCPUs (AMD EPYC), summing to 73 min.", "r²SCAN+rVV10 single point, 2 runs (24 atoms, spin-polarised): 2.5 min (72 k-points) and 3.3 min (144 k-points) on 4 vCPUs (Intel Xeon).", "r²SCAN+rVV10 relaxation, 7 runs: from 39 s (24 atoms, 72 k-points, 4 steps) to 2.0 min (48 atoms, 16 k-points, spin-polarised, 6 steps) on 16 vCPUs (AMD EPYC), summing to 9.9 min.", "r²SCAN+rVV10 relaxation (24 atoms, 72 k-points, 7 steps): 80 s on 4 vCPUs (AMD EPYC 9R45).", "r²SCAN+rVV10 single point (24 atoms, 90 k-points, spin-polarised, light settings): 27 min on 16 vCPUs (AMD EPYC).", "r²SCAN+rVV10 single point with band energies (48 atoms, 36 k-points, bands at 28 k-points, spin-polarised): 8 s on one H100 GPU.", "r²SCAN+rVV10 single point with band energies, 2 runs (48 atoms, 36 k-points, bands at 17 k-points, spin-polarised): 2.7 to 3.4 min each on 16 vCPUs (AMD EPYC).", "Together these used 31 vCPU-hours and 8 s of an H100."]}}